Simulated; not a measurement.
{"series": "Ions by the loss of Me from SiH₃₋ₙMeₙ, in the gas", "what_changes": "the number of H ligands that Me replaces, n", "about": "These values are gathered from the members' own records, and the series may have further members that aren't given here. A pair of members is compared in the methods that have both. The methods disagree on it if two put it in opposite orders, each by more than any stated margin, and it's otherwise too close to tell if one is within that margin. Signs are counted likewise. A percentage is null where the mean size is within the margin. Agreement between methods doesn't show that they're right.", "quantities": [{"quantity": "the threshold at 0 K of dissociative attachment, with the electron on what is lost, in eV", "methods_and_checks": ["A threshold is the least energy that an electron has to bring for the parts at rest, with no barrier or resonance calculated, and a negative one means that the step gives out energy. Single points in PySCF, in a triple-zeta basis with diffuse functions (quadruple zeta for CCSD(T)), on ωB97X-D3(BJ) structures, with a shared spin–orbit shift and, unless the value is vertical, zero-point energy. A member may never have been made. Each ion has the lowest form that any start reached. Other isomers weren't searched for, and may lie lower. Thresholds of attachment aren't checked against measurements."], "members": [{"member": "e⁻ + SiH2Me → SiH2 + CH3⁻", "ωB97M-V": 2.61, "PBE0-D3(BJ)": 3.0, "r²SCAN-D4": 3.05, "B2GP-PLYP-D3(BJ)": 2.83, "CCSD(T)": 2.67}, {"member": "e⁻ + SiHMe2 → SiHMe + CH3⁻", "ωB97M-V": 2.58, "PBE0-D3(BJ)": 2.96, "r²SCAN-D4": 3.0, "B2GP-PLYP-D3(BJ)": 2.8, "CCSD(T)": 2.64}, {"member": "e⁻ + SiMe3 → SiMe2 + CH3⁻", "ωB97M-V": 2.52, "PBE0-D3(BJ)": 2.91, "r²SCAN-D4": 2.93, "B2GP-PLYP-D3(BJ)": 2.73, "CCSD(T)": 2.59}], "agreement": {"margin": 0.05, "all methods": {"on_each_member's_sign": {"agree": 3, "disagree": 0}, "on_each_pair's_order": {"agree": 1, "disagree": 0, "too_close_to_tell": 2}}, "PBE0-D3(BJ) against ωB97M-V": {"on_each_member's_sign": {"agree": 3, "disagree": 0}, "on_each_pair's_order": {"agree": 1, "disagree": 0, "too_close_to_tell": 2}, "mean_difference": 0.387, "mean_absolute_difference_as_percent_of_the_mean_size": 15.0, "mean_absolute_difference_in_changes_between_members_as_percent_of_their_mean_size": 11.1}, "r²SCAN-D4 against ωB97M-V": {"on_each_member's_sign": {"agree": 3, "disagree": 0}, "on_each_pair's_order": {"agree": 2, "disagree": 0, "too_close_to_tell": 1}, "mean_difference": 0.423, "mean_absolute_difference_as_percent_of_the_mean_size": 16.5, "mean_absolute_difference_in_changes_between_members_as_percent_of_their_mean_size": 33.3}, "B2GP-PLYP-D3(BJ) against ωB97M-V": {"on_each_member's_sign": {"agree": 3, "disagree": 0}, "on_each_pair's_order": {"agree": 2, "disagree": 0, "too_close_to_tell": 1}, "mean_difference": 0.217, "mean_absolute_difference_as_percent_of_the_mean_size": 8.4, "mean_absolute_difference_in_changes_between_members_as_percent_of_their_mean_size": 11.1}, "CCSD(T) against ωB97M-V": {"on_each_member's_sign": {"agree": 3, "disagree": 0}, "on_each_pair's_order": {"agree": 1, "disagree": 0, "too_close_to_tell": 2}, "mean_difference": 0.0633, "mean_absolute_difference_as_percent_of_the_mean_size": 2.5, "mean_absolute_difference_in_changes_between_members_as_percent_of_their_mean_size": 11.1}}}, {"quantity": "the threshold at 0 K of dissociative ionisation, in eV", "methods_and_checks": ["A threshold is the least energy that an electron has to bring for the parts at rest, with no barrier or resonance calculated, and a negative one means that the step gives out energy. Single points in PySCF, in a triple-zeta basis with diffuse functions (quadruple zeta for CCSD(T)), on ωB97X-D3(BJ) structures, with a shared spin–orbit shift and, unless the value is vertical, zero-point energy. A member may never have been made. Each ion has the lowest form that any start reached. Other isomers weren't searched for, and may lie lower. The check that follows covers only the members that are marked as within it. On 16 measured thresholds of dissociative ionisation (of halomethanes, three hydrides and three carbonyls), ωB97M-V is off by a mean of 0.25 eV (2.1%), which passes the limit of 3% that was set beforehand, as do its trends."], "members": [{"member": "e⁻ + SiH2Me → SiH2⁺ + CH3 + 2 e⁻", "ωB97M-V": 11.71, "PBE0-D3(BJ)": 11.86, "r²SCAN-D4": 11.79, "B2GP-PLYP-D3(BJ)": 11.68, "CCSD(T)": 11.83}, {"member": "e⁻ + SiHMe2 → SiHMe⁺ + CH3 + 2 e⁻", "ωB97M-V": 10.94, "PBE0-D3(BJ)": 11.05, "r²SCAN-D4": 10.95, "B2GP-PLYP-D3(BJ)": 10.93, "CCSD(T)": 11.08}, {"member": "e⁻ + SiMe3 → SiMe2⁺ + CH3 + 2 e⁻", "ωB97M-V": 10.32, "PBE0-D3(BJ)": 10.4, "r²SCAN-D4": 10.28, "B2GP-PLYP-D3(BJ)": 10.32, "CCSD(T)": 10.49}], "agreement": {"margin": 0.05, "all methods": {"on_each_member's_sign": {"agree": 3, "disagree": 0}, "on_each_pair's_order": {"agree": 3, "disagree": 0}}, "PBE0-D3(BJ) against ωB97M-V": {"on_each_member's_sign": {"agree": 3, "disagree": 0}, "on_each_pair's_order": {"agree": 3, "disagree": 0}, "mean_difference": 0.113, "mean_absolute_difference_as_percent_of_the_mean_size": 1.0, "mean_absolute_difference_in_changes_between_members_as_percent_of_their_mean_size": 5.0}, "r²SCAN-D4 against ωB97M-V": {"on_each_member's_sign": {"agree": 3, "disagree": 0}, "on_each_pair's_order": {"agree": 3, "disagree": 0}, "mean_difference": 0.0167, "mean_absolute_difference_as_percent_of_the_mean_size": 0.4, "mean_absolute_difference_in_changes_between_members_as_percent_of_their_mean_size": 8.6}, "B2GP-PLYP-D3(BJ) against ωB97M-V": {"on_each_member's_sign": {"agree": 3, "disagree": 0}, "on_each_pair's_order": {"agree": 3, "disagree": 0}, "mean_difference": -0.0133, "mean_absolute_difference_as_percent_of_the_mean_size": 0.1, "mean_absolute_difference_in_changes_between_members_as_percent_of_their_mean_size": 2.2}, "CCSD(T) against ωB97M-V": {"on_each_member's_sign": {"agree": 3, "disagree": 0}, "on_each_pair's_order": {"agree": 3, "disagree": 0}, "mean_difference": 0.143, "mean_absolute_difference_as_percent_of_the_mean_size": 1.3, "mean_absolute_difference_in_changes_between_members_as_percent_of_their_mean_size": 3.6}}}, {"quantity": "the threshold at 0 K of dissociative attachment, with the electron on what remains, in eV", "methods_and_checks": ["A threshold is the least energy that an electron has to bring for the parts at rest, with no barrier or resonance calculated, and a negative one means that the step gives out energy. Single points in PySCF, in a triple-zeta basis with diffuse functions (quadruple zeta for CCSD(T)), on ωB97X-D3(BJ) structures, with a shared spin–orbit shift and, unless the value is vertical, zero-point energy. A member may never have been made. Each ion has the lowest form that any start reached. Other isomers weren't searched for, and may lie lower. Thresholds of attachment aren't checked against measurements."], "members": [{"member": "e⁻ + SiH2Me → SiH2⁻ + CH3", "ωB97M-V": 1.69, "PBE0-D3(BJ)": 1.69, "r²SCAN-D4": 1.54, "B2GP-PLYP-D3(BJ)": 1.75, "CCSD(T)": 1.65}, {"member": "e⁻ + SiHMe2 → SiHMe⁻ + CH3", "ωB97M-V": 2.04, "PBE0-D3(BJ)": 2.05, "r²SCAN-D4": 1.91, "B2GP-PLYP-D3(BJ)": 2.08, "CCSD(T)": 1.99}, {"member": "e⁻ + SiMe3 → SiMe2⁻ + CH3", "ωB97M-V": 2.25, "PBE0-D3(BJ)": 2.28, "r²SCAN-D4": 2.14, "B2GP-PLYP-D3(BJ)": 2.27, "CCSD(T)": 2.2}], "agreement": {"margin": 0.05, "all methods": {"on_each_member's_sign": {"agree": 3, "disagree": 0}, "on_each_pair's_order": {"agree": 3, "disagree": 0}}, "PBE0-D3(BJ) against ωB97M-V": {"on_each_member's_sign": {"agree": 3, "disagree": 0}, "on_each_pair's_order": {"agree": 3, "disagree": 0}, "mean_difference": 0.0133, "mean_absolute_difference_as_percent_of_the_mean_size": 0.7, "mean_absolute_difference_in_changes_between_members_as_percent_of_their_mean_size": 5.4}, "r²SCAN-D4 against ωB97M-V": {"on_each_member's_sign": {"agree": 3, "disagree": 0}, "on_each_pair's_order": {"agree": 3, "disagree": 0}, "mean_difference": -0.13, "mean_absolute_difference_as_percent_of_the_mean_size": 6.5, "mean_absolute_difference_in_changes_between_members_as_percent_of_their_mean_size": 7.1}, "B2GP-PLYP-D3(BJ) against ωB97M-V": {"on_each_member's_sign": {"agree": 3, "disagree": 0}, "on_each_pair's_order": {"agree": 3, "disagree": 0}, "mean_difference": 0.04, "mean_absolute_difference_as_percent_of_the_mean_size": 2.0, "mean_absolute_difference_in_changes_between_members_as_percent_of_their_mean_size": 7.1}, "CCSD(T) against ωB97M-V": {"on_each_member's_sign": {"agree": 3, "disagree": 0}, "on_each_pair's_order": {"agree": 3, "disagree": 0}, "mean_difference": -0.0467, "mean_absolute_difference_as_percent_of_the_mean_size": 2.3, "mean_absolute_difference_in_changes_between_members_as_percent_of_their_mean_size": 1.8}}}]}